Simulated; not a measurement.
{"fragment": "WBr4", "formula": "WBr4", "face": "W(110)", "about": "Part of a network of reactions for the thermal atomic layer deposition of W on itself. The slab was cut from the crystal at rev-vdW-DF2's lattice (a = 3.172 Å), and is 6.7 Å thick, with its lowest 50% of atoms held. In rev-vdW-DF2's tests of this slab with Cl, CO and an adatom, a finer k-mesh than the energies' moved an energy of adsorption by up to 0.04 eV (2.1%), a wider cell (where the site was the same) by 0.010 eV (0.5%), and more held layers by 0.02 eV (0.8%), where the percentages are of those energies' mean size.", "method": "Plane-wave PAW DFT. rev-vdW-DF2 made the structures and vibrations, from starts that learned potentials proposed, and r²SCAN+rVV10, optB88-vdW and RPBE are single points on those structures. optB88-vdW is close kin to rev-vdW-DF2, so their agreement shows little, and RPBE has no dispersion, so it binds large fragments too weakly. A star marks what is adsorbed. Each fragment is alone in its cell on a clean face, where a film that grows is crowded and rough. Energies are electronic, with no zero-point energy unless they say so. The slab is W64, with its lowest 32 atoms held, in a cell of 1.14 nm² by 25 Å, with a dipole correction. Its k-mesh is 3×3 for structures and 3×3 for energies, which are extrapolated from a Gaussian smearing of 0.2 eV. Each energy had a search for lower electronic states. rev-vdW-DF2's also tested for a magnet, and the other methods have spin only where it found one. Free molecules and solids were relaxed in rev-vdW-DF2 too, in cells and meshes of their own, and each method has one cutoff for them and the slab. Atoms count as bonded within 1.22 times the sum of their covalent radii plus 0.1 Å, and hollows of different stacking aren't told apart. Wavenumbers are with the slab held still, so by the reduced mass the stretch of a bond to one of its atoms is too low, by up to about half where that atom is much the lighter.", "search": "The learned potential PET-MAD relaxed 112 starts, which were made by docking it at random sites. It then tried 96 changes to the lowest. Another learned potential relaxed 144 more starts. DFT relaxed 4 of the proposed structures.", "known_errors": ["Against 9 binding energies of H, O and small molecules on Ru, Rh and Ir, derived from measurements, the mean absolute error was 0.33 eV (29% of the mean size) in rev-vdW-DF2, 0.49 (43%) in r²SCAN+rVV10, 0.33 (29%) in optB88-vdW and 0.29 (25%) in RPBE. In rev-vdW-DF2, all of them were too strong. RPBE's error is mostly that of NH₃ and two alkanes, which it binds too weakly or not at all. In rev-vdW-DF2, 7 differences between them of over 0.2 eV (0.61 on average) were 25% off, and 100% had the right sign. So rev-vdW-DF2 missed our pass mark (0.2 eV and 25%, with differences under 50% off and 85% right in sign). Trends between faces are barely tested. No measured case had a halogen, a precursor or a large ligand, or was on Mo or a compound.", "In all 26 whole reactions that were checked against tabulated enthalpies (of metal halides, carbonyls and RuO₄), all four methods put the way from the gaseous precursor to the film too far uphill, by a mean 1.6 to 1.9 eV a molecule (47% to 57% of the mean size). Their spread doesn't show this error, and how it's shared among the steps is unknown.", "A random 75 early fragments were searched again, about three times as hard and from another seed. In rev-vdW-DF2 that found a state over 0.1 eV lower (3% of a mean formation energy) in 6 of them, by at most 0.8 eV. The larger ones among them had had about 50 to 65 starts on PET-MAD, where later ones have 112."], "first_starts_that_became_something_else_on_PET-MAD": {"WBr2* + 2 Br*": 55, "WBr* + 3 Br*": 5, "WBr3* + Br*": 2}, "adsorption_energy_eV": {"reaction": "WBr4(g) → WBr4*", "unpaired_electrons_in_the_gas": 2, "rev-vdW-DF2": -5.88, "r²SCAN+rVV10": -6.17, "optB88-vdW": -5.68, "RPBE": -3.65, "range": "2.52 eV, 47% of their mean size (0.49 eV without RPBE)", "signs": "agree"}, "formation_energy_eV": {"reaction": "W(solid) + 4 HBr(g) → WBr4* + 2 H2(g)", "rev-vdW-DF2": -5.98, "r²SCAN+rVV10": -6.56, "optB88-vdW": -6.13, "RPBE": -3.96, "range": "2.60 eV, 46% of their mean size (0.58 eV without RPBE)", "signs": "agree"}, "desorption": {"about": "Whole, by detailed balance with an ideal gas, assuming that every collision sticks with no barrier, on 15 sites a nm². It may react sooner. The adsorbate's atoms vibrate harmonically on a rigid slab, with imaginary modes and those under 50 cm⁻¹ raised to that, which understates the entropy of what is loosely bound.", "°C": [200, 300, 400], "rev-vdW-DF2_zero_point_change_on_adsorbing_eV": 0.02, "free_energy_of_adsorption_at_10_Pa_eV": {"rev-vdW-DF2": [-4.4, -4.11, -3.81], "r²SCAN+rVV10": [-4.69, -4.39, -4.1], "optB88-vdW": [-4.2, -3.9, -3.61], "RPBE": [-2.17, -1.88, -1.59]}, "log10_rate_constant_per_s": {"rev-vdW-DF2": [-43.3, -32.6, -25.1], "r²SCAN+rVV10": [-46.4, -35.1, -27.2], "optB88-vdW": [-41.2, -30.8, -23.6], "RPBE": [-19.6, -13.0, -8.4], "range": [26.8, 22.1, 18.8], "range_without_RPBE": [5.2, 4.3, 3.6]}}, "in_rev-vdW-DF2": {"bonded": "W to 4 W; Br to 1 W (×2); Br to 3 W (×2)", "bonds_to_the_slab_Å": {"W1–W(s)": [2.52, 2.52, 3.31, 3.32], "Br2–W(s)": [2.71], "Br3–W(s)": [2.71], "Br4–W(s)": [2.71, 2.86, 2.88], "Br5–W(s)": [2.71, 2.86, 2.88]}, "own_bonds_Å": {"W1–Br2": 2.55, "W1–Br3": 2.55, "W1–Br4": 2.75, "W1–Br5": 2.75}, "bader_charge_e": -1.26, "bader_charges_e": {"W1": 0.67, "Br2": -0.49, "Br3": -0.49, "Br4": -0.47, "Br5": -0.47}, "work_function_eV": {"clean": 5.02, "with_it": 4.46}, "d_band_centre_of_the_bonded_atoms_when_clean_eV": 0.0, "largest_move_of_a_slab_atom_Å": 0.1, "wavenumbers_cm-1": "43 44 52 67 70 87 93 106 109 117 142 155 160 183 211", "structure_Å": "W1 0.00 0.00 2.10; Br2 -2.05 -1.36 2.80; Br3 2.05 1.36 2.80; Br4 1.67 -2.18 2.27; Br5 -1.67 2.18 2.27; W(s) -2.30 -1.30 0.10; W(s) 0.46 -1.32 0.00; W(s) -0.45 1.32 0.00; W(s) 2.30 1.31 0.10; W(s) 1.39 -3.92 0.02; W(s) 3.26 -1.34 0.02; W(s) -3.25 1.34 0.02; W(s) -1.38 3.92 0.02"}, "doubts": ["Some of these results are doubtful; see the notes after them."], "notes_on_the_results": {"doubts": ["In DFT 3 of its 4 starts didn't stay whole, and the lowest of those became WBr2* + 2 Br*, so this minimum may be a high and short-lived one, whose energy is no guide to how strongly the face binds it."]}, "run_times": ["a search for a fragment's poses with the learned potential PET-MAD (69 atoms): 341 s on 16 vCPUs (Intel Xeon).", "relaxations with a learned potential, and not DFT (69 atoms): 15 s on one shared H100.", "rev-vdW-DF2 relaxation of a slab, 5 runs (64 to 69 atoms): 78 to 1,323 s each on 16 vCPUs (AMD EPYC, Intel Xeon).", "rev-vdW-DF2 single point on a slab, with a search for lower electronic states, 3 runs (64 to 69 atoms): 122 to 602 s each on 16 vCPUs (AMD EPYC, Intel Xeon).", "r²SCAN+rVV10 single point on a slab, with a search for lower electronic states, 2 runs (64 to 69 atoms): 151 to 208 s each on 16 vCPUs (AMD EPYC, Intel Xeon).", "optB88-vdW single point on a slab, with a search for lower electronic states, 2 runs (64 to 69 atoms): 45 to 51 s each on 16 vCPUs (AMD EPYC).", "RPBE single point on a slab, with a search for lower electronic states, 2 runs (64 to 69 atoms): 29 to 85 s each on 16 vCPUs (AMD EPYC, Intel Xeon).", "rev-vdW-DF2 force constants of an adsorbate by finite differences in the DFT code (69 atoms): 717 s on 16 vCPUs (AMD EPYC)."]}